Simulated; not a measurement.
{"material": "amorphous SiO₂/largely crystalline HfO₂ with an oxide layer of 50% Gd and 50% Sm", "family": "dipole layers between amorphous silica and largely crystalline hafnia", "design": {"dopant": "Sm", "codopant": "Gd", "share": 50}, "added_cations_1e14_per_cm2": {"Gd": 3.63, "Sm": 3.63}, "method": "Learned potentials made this structure. NEP89 quenched the two films, and PET-MAD relaxed them, and then, with every mass set to 25 u, melted the middle of the stack at 5000 K, held it at 3200 K for 4.5 ps, cooled it to 1400 K in 9 ps and then to 100 K, and relaxed it. r²SCAN in VASP at 420 eV (PAW, Γ point, dipole correction) then relaxed it for up to 12 steps, towards 0.12 eV/Å. Atoms tagged 0 stayed where the potentials put them, and those tagged 2 moved as one body. A threshold shift is the vacuum step of a blank, which is the same stack with a layer of HfO₂, less this stack's. The learned potential is poor for open 4f shells, so it melted Y in place of Gd, and only the DFT relaxation tells the two apart. There Gd is trivalent, with its 4f electrons held in the core, so their levels are left out of the gap. The learned potential is poor for open 4f shells, so it melted Y in place of Sm, and only the DFT relaxation tells the two apart. There Sm is trivalent, with its 4f electrons held in the core, so their levels are left out of the gap. Our DFT code has no PAW file of Eu, Gd or Yb with 4f in the core, so VASP calculated these cells. The undoped ones are our DFT code's.", "check_against_measurements": "This method missed its check: for six elements, differences between mean shifts were 0.32 V off, where 0.25 was allowed and predicting no change gives 0.44. That supports a large change's direction, and not its size. The other quantities are unchecked. Measured with Gd alone, in other stacks: about −0.35 V from a cap of unknown dose, though +0.11 V without the gate's silicon overlayer (Caraveo-Frescas et al., Applied Physics Letters, 2012). No measured shift was compared for Sm.", "limits": "There is no silicon channel, gate metal or fixed charge, and the layer was put at the interface by hand. The potentials have no explicit long-range electrostatics. PET-MAD's energies favour large dipoles more than r²SCAN's do, so it probably exaggerates differences between layers. The slab's free faces can set its gap. The melt's height is fixed by an assumed volume for each oxide, which the added thickness mostly repeats.", "note": "This is one small glass. Its step scatters from glass to glass by 0.6 to 1.2 V, depending on the layer, so only the mean of many is a prediction. A state's shares are of its weight inside VASP's PAW spheres, and another division would give other shares.", "caution": "Some of these results are doubtful; see the notes after them.", "zero_of_the_shifts": "The blank only adds HfO₂ to HfO₂, which should shift nothing, yet its vacuum step lies 0.26 ± 0.05 V from that of the stack with no layer, for an unknown cause. So the zero of these shifts is unsure by about that much, and those from the blank were mostly more negative than the measured ones.", "threshold_shift_of_all_cells_V": {"mean": -0.564, "standard_error": 0.083, "cells": 127, "mean_from_the_stack_with_no_layer": -0.296}, "r2SCAN": {"vacuum_step_hafnia_less_silica_eV": -1.293, "slab_gap_eV": 4.175, "highest_filled_state_shares": {"O": 0.96, "Si": 0.0, "Hf": 0.0, "Sm": 0.03, "Gd": 0.0}, "lowest_empty_state_shares": {"O": 0.16, "Si": 0.0, "Hf": 0.76, "Sm": 0.01, "Gd": 0.07}, "threshold_shift_V": 0.559, "largest_force_left_eV_per_angstrom": 2.464, "dopants": {"Gd": {"effective_coordination_number": 6.05, "oxygen_bond_angstrom": 2.343, "share_of_its_oxygens_on_Si": 0.36, "share_of_its_oxygens_on_Hf": 0.68}, "Sm": {"effective_coordination_number": 4.9, "oxygen_bond_angstrom": 2.283, "share_of_its_oxygens_on_Si": 0.65, "share_of_its_oxygens_on_Hf": 0.35}}, "Si_O_Si_bridges": 39, "oxygens_on_one_Si": 18, "O_O_bonds": 0}, "structure_from_the_learned_potentials": {"cell_angstrom": [10.5, 10.5, 29.0], "elements": "O O Si O O O O O O O Si O O O Si Si O O Si Si O O Si Si O O Si O Si Si O Si Si Si Si Si O Si Si O Si O Si O O O O O Si O O O O O O Si O O O O O O O Si O O Si O O O O O O Hf Hf Hf O O O Hf O O O O O Hf O O O Hf Hf Hf O O O Hf O O O O O Hf O O O O O O O Hf O O O O Hf O Hf O O Hf Hf O O O Hf O O O O O Hf O Hf Hf Hf Hf O Hf O O O Hf O Hf Sm Sm O O O O O O Gd O O Gd O O O Sm Gd O Gd Sm", "tags": "10100010110100101111011010000011100011111111101011110000100000100001011122112221211122111112122221211212212122121111121221112222222111121112222111111111111111111111", "positions_angstrom": [[8.414, 8.575, 9.937], [10.096, 2.97, 5.926], [0.632, 10.081, 11.216], [10.276, 7.886, 8.049], [8.275, 9.634, 7.406], [0.673, 5.413, 7.167], [10.299, 3.596, 10.936], [6.567, 9.819, 5.261], [1.018, 6.292, 9.572], [1.044, 1.018, 11.887], [7.968, 6.648, 6.275], [7.861, 3.035, 12.65], [10.433, 0.871, 7.47], [6.603, 4.826, 8.267], [6.195, 7.655, 13.064], [10.237, 1.318, 5.916], [6.339, 1.221, 11.813], [9.51, 10.091, 11.683], [2.603, 0.012, 15.112], [3.13, 5.016, 11.484], [8.426, 7.992, 5.419], [3.463, 1.6, 11.134], [7.044, 2.542, 11.3], [3.906, 7.888, 7.825], [3.626, 6.284, 10.655], [9.047, 0.356, 5.291], [1.273, 0.52, 8.301], [5.052, 3.951, 6.445], [8.095, 9.594, 5.793], [8.754, 8.41, 8.357], [6.142, 3.855, 10.782], [4.785, 7.357, 10.535], [3.22, 2.448, 9.719], [2.573, 0.771, 5.761], [4.541, 2.48, 6.896], [5.128, 10.182, 5.926], [1.376, 8.922, 11.988], [7.282, 6.06, 17.599], [8.63, 8.707, 11.552], [5.636, 8.007, 14.523], [6.745, 5.093, 9.857], [5.044, 8.047, 11.957], [2.52, 1.501, 12.472], [2.926, 3.917, 10.302], [1.749, 5.462, 12.26], [2.347, 10.496, 7.197], [3.104, 0.478, 13.619], [4.578, 6.407, 7.676], [9.147, 3.545, 9.833], [8.121, 2.325, 10.073], [6.168, 6.54, 10.2], [7.347, 8.843, 12.568], [7.896, 7.128, 7.844], [5.435, 1.147, 6.608], [3.135, 2.264, 6.1], [9.962, 4.317, 6.888], [9.51, 7.509, 12.166], [4.354, 2.448, 8.503], [2.32, 7.533, 7.586], [6.473, 6.124, 5.918], [8.878, 5.3, 6.165], [1.109, 0.936, 5.081], [4.319, 8.362, 9.338], [0.96, 6.769, 8.061], [9.624, 3.639, 8.335], [4.681, 8.892, 6.811], [5.628, 5.337, 7.068], [1.894, 1.858, 8.988], [3.78, 10.468, 5.002], [8.372, 5.01, 10.15], [10.226, 4.626, 14.218], [0.851, 10.094, 9.587], [5.788, 5.722, 21.987], [7.043, 2.22, 23.569], [9.808, 4.496, 16.186], [3.456, 2.951, 16.866], [8.512, 5.724, 22.174], [5.789, 2.22, 21.987], [5.751, 0.471, 23.944], [3.748, 5.823, 18.982], [5.75, 7.476, 23.943], [2.183, 9.29, 19.139], [2.907, 4.258, 18.152], [3.424, 9.28, 15.722], [0.496, 3.972, 23.935], [9.628, 7.472, 22.462], [10.233, 8.639, 17.911], [4.487, 7.369, 20.297], [5.106, 2.33, 17.864], [5.213, 8.584, 16.371], [8.566, 8.972, 16.644], [7.045, 9.218, 23.569], [7.032, 7.613, 17.18], [3.264, 2.223, 22.183], [5.792, 9.217, 21.985], [9.626, 3.972, 22.461], [0.497, 0.471, 23.936], [6.779, 9.998, 15.903], [8.513, 9.221, 22.175], [1.061, 3.328, 16.095], [9.911, 7.574, 20.357], [4.376, 7.475, 22.473], [1.016, 10.089, 15.166], [8.193, 7.47, 23.992], [2.938, 3.972, 23.995], [8.219, 6.005, 18.976], [5.75, 3.974, 23.944], [4.802, 4.19, 20.254], [8.191, 3.972, 23.987], [1.788, 9.221, 23.569], [9.972, 3.945, 20.146], [0.496, 7.472, 23.936], [3.879, 7.186, 17.479], [5.134, 9.646, 18.086], [5.758, 2.206, 19.811], [7.362, 3.539, 20.165], [9.372, 2.15, 19.271], [0.539, 5.716, 21.979], [9.664, 0.391, 20.333], [1.79, 5.72, 23.567], [7.045, 5.722, 23.568], [1.846, 6.467, 19.25], [4.531, 0.609, 20.357], [9.105, 2.887, 17.255], [9.626, 0.473, 22.463], [3.261, 9.224, 22.183], [2.937, 0.473, 23.998], [3.262, 5.724, 22.181], [0.536, 2.22, 21.981], [8.192, 0.471, 23.99], [4.377, 0.473, 22.474], [0.032, 5.797, 17.494], [6.684, 5.272, 20.214], [0.267, 9.34, 19.735], [4.104, 9.278, 19.639], [4.378, 3.974, 22.472], [9.424, 1.547, 14.615], [0.205, 1.387, 16.343], [7.828, 5.196, 16.369], [0.538, 9.217, 21.981], [8.509, 2.221, 22.175], [1.79, 2.222, 23.567], [2.936, 7.472, 23.996], [10.457, 5.808, 19.539], [10.42, 5.826, 11.197], [2.185, 4.757, 14.343], [7.401, 1.373, 19.039], [0.47, 1.387, 18.34], [1.591, 6.802, 15.136], [2.546, 1.234, 16.194], [6.394, 2.262, 14.893], [4.049, 4.597, 12.753], [7.07, 1.532, 16.832], [4.067, 4.07, 15.413], [5.887, 5.54, 18.329], [1.679, 7.599, 17.138], [9.012, 0.349, 16.94], [1.966, 2.802, 13.252], [9.234, 8.39, 15.007], [5.905, 4.236, 13.862], [10.163, 2.783, 13.024], [6.67, 6.126, 13.085], [7.355, 0.778, 13.701], [0.507, 8.194, 13.854]]}, "structure_after_r2SCAN": {"cell_angstrom": [10.5, 10.5, 29.0], "elements": "O O Si O O O O O O O Si O O O Si Si O O Si Si O O Si Si O O Si O Si Si O Si Si Si Si Si O Si Si O Si O Si O O O O O Si O O O O O O Si O O O O O O O Si O O Si O O O O O O Hf Hf Hf O O O Hf O O O O O Hf O O O Hf Hf Hf O O O Hf O O O O O Hf O O O O O O O Hf O O O O Hf O Hf O O Hf Hf O O O Hf O O O O O Hf O Hf Hf Hf Hf O Hf O O O Hf O Hf Sm Sm O O O O O O Gd O O Gd O O O Sm Gd O Gd Sm", "tags": "10100010110100101111011010000011100011111111101011110000100000100001011122112221211122111112122221211212212122121111121221112222222111121112222111111111111111111111", "positions_angstrom": [[8.458, 8.667, 9.908], [10.096, 2.97, 5.926], [0.783, 10.146, 11.167], [10.276, 7.886, 8.049], [8.275, 9.634, 7.406], [0.673, 5.413, 7.167], [10.254, 3.549, 10.991], [6.567, 9.819, 5.261], [0.978, 6.272, 9.576], [1.193, 1.037, 11.922], [7.968, 6.648, 6.275], [7.85, 3.011, 12.73], [10.433, 0.871, 7.47], [6.603, 4.826, 8.267], [6.194, 8.24, 12.987], [10.237, 1.318, 5.916], [6.171, 1.36, 11.893], [9.673, 10.231, 11.593], [2.894, 0.382, 15.106], [3.219, 5.121, 11.298], [8.426, 7.992, 5.419], [3.534, 1.674, 11.033], [7.017, 2.586, 11.35], [3.906, 7.888, 7.825], [3.735, 6.362, 10.455], [9.047, 0.356, 5.291], [1.273, 0.52, 8.301], [5.052, 3.951, 6.445], [8.095, 9.594, 5.793], [8.754, 8.41, 8.357], [6.217, 3.992, 10.865], [4.858, 7.478, 10.467], [3.194, 2.506, 9.654], [2.573, 0.771, 5.761], [4.541, 2.48, 6.896], [5.128, 10.182, 5.926], [1.522, 8.947, 11.887], [7.547, 6.27, 17.345], [8.712, 8.917, 11.483], [5.813, 9.235, 14.253], [6.785, 5.174, 9.838], [5.021, 8.284, 11.845], [2.661, 1.635, 12.408], [2.911, 3.994, 10.176], [1.918, 5.622, 12.134], [2.347, 10.496, 7.197], [3.36, 0.667, 13.548], [4.578, 6.407, 7.676], [9.146, 3.556, 9.841], [8.063, 2.373, 10.097], [6.267, 6.643, 10.234], [7.37, 9.223, 12.315], [7.896, 7.128, 7.844], [5.435, 1.147, 6.608], [3.135, 2.264, 6.1], [9.962, 4.317, 6.888], [9.48, 7.719, 12.226], [4.354, 2.448, 8.503], [2.32, 7.533, 7.586], [6.473, 6.124, 5.918], [8.878, 5.3, 6.165], [1.109, 0.936, 5.081], [4.384, 8.466, 9.274], [0.96, 6.769, 8.061], [9.624, 3.639, 8.335], [4.681, 8.892, 6.811], [5.628, 5.337, 7.068], [1.858, 1.888, 8.967], [3.78, 10.468, 5.002], [8.404, 5.052, 10.124], [10.18, 4.891, 13.888], [0.94, 10.071, 9.558], [6.264, 5.991, 21.836], [7.519, 2.489, 23.417], [9.988, 4.737, 15.928], [4.556, 3.154, 16.378], [8.987, 5.993, 22.022], [6.265, 2.49, 21.835], [6.227, 0.74, 23.792], [4.128, 5.92, 18.729], [6.225, 7.746, 23.791], [2.501, 9.382, 19.072], [3.648, 4.325, 17.632], [3.504, 9.53, 15.785], [0.972, 4.242, 23.783], [10.104, 7.741, 22.31], [10.557, 8.835, 17.727], [4.815, 7.573, 20.118], [5.884, 2.768, 17.854], [5.42, 8.876, 16.355], [8.776, 9.412, 16.584], [7.521, 9.488, 23.417], [7.297, 7.797, 16.82], [3.74, 2.492, 22.031], [6.268, 9.486, 21.834], [10.102, 4.241, 22.309], [0.973, 0.741, 23.784], [7.038, 10.394, 16.234], [8.989, 9.49, 22.023], [1.025, 3.484, 15.578], [10.34, 7.786, 20.198], [4.851, 7.744, 22.321], [1.247, 10.716, 15.135], [8.669, 7.74, 23.84], [3.414, 4.242, 23.843], [8.549, 6.296, 18.687], [6.226, 4.244, 23.792], [5.221, 4.47, 20.126], [8.666, 4.241, 23.836], [2.264, 9.49, 23.417], [10.405, 4.264, 20.044], [0.972, 7.741, 23.784], [4.266, 7.312, 17.22], [5.222, 9.829, 18.004], [6.304, 2.428, 19.746], [7.815, 3.871, 20.047], [9.832, 2.442, 19.255], [1.015, 5.985, 21.827], [10.15, 0.641, 20.221], [2.265, 5.989, 23.416], [7.521, 5.991, 23.417], [2.185, 6.453, 18.908], [4.988, 0.857, 20.234], [9.574, 3.279, 17.368], [10.102, 0.742, 22.311], [3.737, 9.494, 22.031], [3.413, 0.742, 23.846], [3.738, 5.993, 22.03], [1.012, 2.489, 21.829], [8.668, 0.74, 23.838], [4.853, 0.742, 22.322], [0.28, 6.015, 17.189], [7.055, 5.562, 20.026], [0.597, 9.541, 19.568], [4.378, 9.508, 19.665], [4.854, 4.244, 22.32], [9.076, 2.018, 14.922], [0.503, 1.739, 16.421], [7.977, 5.263, 16.158], [1.014, 9.487, 21.829], [8.985, 2.49, 22.023], [2.266, 2.491, 23.415], [3.412, 7.742, 23.844], [10.737, 6.046, 19.231], [10.403, 5.877, 11.366], [2.411, 4.977, 14.203], [7.931, 1.594, 19.058], [0.983, 1.763, 18.313], [1.634, 7.08, 14.973], [3.169, 1.686, 16.058], [5.906, 2.395, 15.154], [4.197, 4.703, 12.521], [7.682, 2.024, 16.766], [4.523, 4.746, 15.137], [6.217, 5.773, 18.162], [2.055, 7.823, 16.972], [9.455, 0.649, 17.108], [2.102, 2.94, 13.151], [9.18, 9.287, 14.772], [6.117, 4.539, 13.659], [10.183, 2.785, 13.145], [6.573, 6.721, 13.37], [6.932, 0.847, 13.943], [0.518, 8.582, 13.812]]}, "notes_on_the_results": {"known_limit": "Where our DFT code holds a lanthanide's 4f shell in the core, it uses pslibrary's PAW files with an added f projector. That projector was set by agreement with VASP, so a repeat in VASP isn't wholly independent. "}, "run_times": ["melt and quench of 2 cells with the learned potential PET-MAD, 64 runs (164 atoms): 3,923 to 6,856 s each on 4 vCPUs (AMD EPYC).", "r²SCAN relaxation in VASP, 127 runs (164 atoms): 1,276 to 7,498 s each on 16 vCPUs (AMD EPYC, Intel Xeon).", "HSE06 single point in VASP, 4 runs (164 atoms): 1,474 to 2,266 s each on 16 vCPUs (AMD EPYC)."]}